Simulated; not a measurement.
{"formula": "BaLaAuSe3", "space_group": "Cmcm", "property": "Bader charges", "method": {"name": "r²SCAN+rVV10, with Bader's analysis of the density", "program": "our DFT code", "known_error": "In our tests on over 100 crystals, our DFT code's and VASP's mean charges of an element differed by 0.01 e in the median, and by about 0.3 e at most, in perchlorates, where our DFT code's match a calculation with all the electrons."}, "notes": ["Sites are numbered by element in the order of the structure's list, and are given only where an element's atoms differ by 0.05 e or more.", "A Bader charge is not an oxidation state: in a salt it's usually smaller, and in an alloy it also counts how the atoms share the space.", "Our own script averages the atoms' charges, and gives any maximum of the density on a bond between two like atoms of a non-metal or metalloid to those atoms.", "The values leave out spin–orbit coupling.", "The remaining notes are on the crystal's structure and ground state.", "The gap in r²SCAN+rVV10 is typically 20 to 30% too narrow, by our tests."], "values": {"mean_charges_e": {"Ba": 1.46, "La": 1.83, "Au": -0.23, "Se": -1.02}, "charges_of_unlike_sites_e": {"Se1": -0.96, "Se2": -1.05}, "mean_basin_volumes_Å3": {"Ba": 27.0, "La": 21.2, "Au": 24.4, "Se": 32.2}}, "structure": {"cell": {"a": 4.332, "b": 14.151, "c": 11.041}, "sites": [["Ba", "4c", 0, 0.2496, 0.25], ["La", "4a", 0, 0, 0], ["Au", "4c", 0, 0.5335, 0.25], ["Se", "4c", 0, 0.9193, 0.25], ["Se", "8f", 0, 0.3569, 0.5599]], "relaxed_in": "r²SCAN+rVV10", "starting_structure": "a calculated one from the Open Quantum Materials Database"}, "ground_state": {"method": "r²SCAN+rVV10", "program": "our DFT code", "energy_above_hull_meV_per_atom": 9, "magnetic_order": "none"}, "notes_on_the_results": {"notes": ["The remaining notes are on the crystal's structure and ground state.", "The crystal's relaxation began in space group Pnma with 24 atoms in the primitive cell, and ended within 0.03 Å of the higher symmetry of space group Cmcm."]}, "run_times": {"this_property": ["Our DFT code, r²SCAN+rVV10 single point with Bader charges (12 atoms, 108 k-points): 40 s on 4 vCPUs (Intel Xeon)."]}}